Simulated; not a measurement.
{"formula": "MnRh2Zn", "space_group": "P4/mmm", "property": "relaxed structure and formation energy", "method": {"name": "r²SCAN", "program": "dft", "known_error": "On magnetic metals in our tests, it missed measured formation enthalpies by 0.08 eV per atom and volumes by 2% on average. Its competing phases and elements may have used any of our builds. Put on one zero, their energies agreed within 0.13 meV per atom in nine of ten, but about one magnetic run in fifty ended in another state."}, "notes": ["A learned potential took the relaxation's first steps, and DFT finished it. No distortion of lower symmetry was looked for, except any that an order of spins or orbitals brings, so the crystal may be unstable against one.", "The hull is built from a list of measured and predicted phases of these elements, in the same method. Most of those were relaxed by a learned potential and then loosely by DFT, which in a few left the potential's cell as it was.", "In our tests the cohesive energies of 22 transition metals missed by 0.4 eV per atom on average, and a compound carries its elements' errors in proportion.", "The states at the Fermi level are averaged over about 0.1 eV.", "The formation energy is relative to antiferromagnetic δ-Mn (lower in r²SCAN than its usual form), fcc Rh and hcp Zn.", "r²SCAN can give a metal moments that are too large, or that the real one lacks, and can choose the wrong order."], "structure": {"cell": {"a": 3.008, "c": 5.988}, "sites": [["Mn", "1a", 0, 0, 0], ["Rh", "2h", 0.5, 0.5, 0.2521], ["Zn", "1b", 0, 0, 0.5]], "relaxed_in": "r²SCAN", "before_relaxation": {"source": "a calculated one from the Open Quantum Materials Database", "space_group": "P4/mmm", "cell": {"a": 3.036, "c": 5.955}, "sites": [["Mn", "1a", 0, 0, 0], ["Rh", "2h", 0.5, 0.5, 0.2447], ["Zn", "1b", 0, 0, 0.5]]}}, "values": {"formation_energy_eV_per_atom": -0.455, "energy_above_hull_meV_per_atom": 6, "cohesive_energy_eV_per_atom": 4.35, "band_gap_eV": 0.0, "states_at_fermi_level_per_eV_per_atom": 0.64, "unenhanced_sommerfeld_coefficient_mJ_per_K2_per_mol_of_atoms": 1.52, "density_g_per_cm3": 10.0, "volume_Å3_per_atom": 13.54, "magnetic_order": "antiferromagnetic", "kind_of_order_is_decided_in_this_method": true, "net_moment_μB_per_formula_unit": 0.0, "dimensions_of_bonding": 3, "is_polar": false, "nearest_neighbours_Å": {"Rh–Zn": 2.59, "Mn–Rh": 2.61}, "neighbours": {"Mn": "8 Rh at 2.61 Å, 2 Zn at 2.99 Å and 4 Mn at 3.01 Å", "Rh": "4 Zn at 2.59 Å, 4 Mn at 2.61 Å and 6 Rh (1 at 2.97, 4 at 3.01 and 1 at 3.02 Å)", "Zn": "8 Rh at 2.59 Å, 2 Mn at 2.99 Å and 4 Zn at 3.01 Å"}, "lowest_mixture_of_other_formulas": [{"formula": "MnRh6Zn5", "space_group": "Cmmm", "share_of_atoms": 0.6, "formation_energy_eV_per_atom": -0.447, "structure_is_from": "Alexandria"}, {"formula": "MnRh", "space_group": "Pm-3m", "share_of_atoms": 0.4, "formation_energy_eV_per_atom": -0.42, "structure_is_from": "the Materials Project"}], "energy_above_that_mixture_meV_per_atom": -19}, "notes_on_the_results": {"notes": ["The crystal lies 6 meV per atom above another structure of this formula, one from the Materials Project in space group Fm-3m. That structure has a formation energy of −0.461 eV per atom and 13.5 Å³ per atom, and is listed with 4 atoms in its primitive cell. On its own mesh of k-points, that structure's gap is zero in r²SCAN."]}, "run_times": {"relaxation_and_ground_state": ["The learned potential PET-OMat, first guess at the structure, which DFT may not use (4 atoms): 14 s on 4 vCPUs (Intel Xeon).", "r²SCAN single point, 9 runs (spin-polarised): from 8 s (4 atoms, 192 k-points) to 32 s (8 atoms, 800 k-points) on 4 vCPUs (Intel Xeon), summing to 2.6 min.", "r²SCAN single point, 3 runs (16 atoms, spin-polarised): from 13 s (150 k-points, light settings) to 30 s (384 k-points) on 16 vCPUs (Intel Xeon), summing to 60 s.", "r²SCAN relaxation (4 atoms, 648 k-points, spin-polarised, 6 steps): 27 s on 4 vCPUs (Intel Xeon).", "r²SCAN relaxation, 3 runs (spin-polarised): from 18 s (8 atoms, 400 k-points, 8 steps) to 29 s (16 atoms, 225 k-points, 5 steps) on 16 vCPUs (Intel Xeon), summing to 72 s.", "r²SCAN single point with band energies (16 atoms, 384 k-points, bands at 168 k-points, spin-polarised): 59 s on 16 vCPUs (Intel Xeon).", "Together these used 64 vCPU-minutes."]}}